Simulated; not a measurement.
{"formula": "WMoSeS3", "space_group": "P3m1", "property": "Seebeck coefficient against doping and temperature", "of": {"carriers": "holes"}, "method": {"name": "Boltzmann equation at a constant relaxation time, on r²SCAN's bands with spin–orbit coupling and without rVV10", "program": "The DFT code and BoltzTraP2 26.3.1", "known_error": "In our tests on 18 doped crystals with gaps under 1 eV in r²SCAN, it missed 76 measured coefficients by 24 μV/K in the median, and nine in ten by under 100. Our checks add no k-points between the lines that a note describes, so a value can occasionally be off by several times what they show, above all where many bands cross near an edge, as in a supercell."}, "notes": ["Each mass is that of one parabolic band with as many holes and the same conductivity or Seebeck coefficient. Those are of the holes alone, and count the undoped crystal's own among them.", "While one sign of carrier conducts, the coefficient depends on how the relaxation time changes with energy, and not on its length. The second set of values has scattering in proportion to the density of states, which in doped crystals missed measurements by more, nearly always falling short, and sometimes had the wrong sign.", "Doping only moves the Fermi level in the static crystal's bands, which is crude at 10²¹ per cm³. Phonon drag and polarons are left out, and whether the crystal can be so doped or so heated isn't calculated."], "caution": "Some of these results are doubtful; see the notes after them.", "structure": {"cell": {"a": 3.201, "c": 25.276}, "sites": [["W", "1a", 0, 0, 0], ["W", "1b", "1/3", "2/3", 0.2461], ["Mo", "1a", 0, 0, 0.4917], ["Mo", "1b", "1/3", "2/3", 0.7455], ["Se", "1a", 0, 0, 0.6784], ["Se", "1a", 0, 0, 0.8125], ["S", "1a", 0, 0, 0.1847], ["S", "1a", 0, 0, 0.3075], ["S", "1b", "1/3", "2/3", 0.0614], ["S", "1b", "1/3", "2/3", 0.4305], ["S", "1b", "1/3", "2/3", 0.5529], ["S", "1b", "1/3", "2/3", 0.9386]], "relaxed_in": "r²SCAN+rVV10", "starting_structure": "a calculated one from the Alexandria database"}, "values": {"net_doping_per_cm3": [1e+18, 1e+19, 1e+20, 1e+21], "seebeck_coefficient_microvolt_per_K": {"300 K": [457, 262, 102, 36], "600 K": [558, 365, 187, 73], "900 K": [210, 422, 248, 106]}, "seebeck_coefficient_with_scattering_by_density_of_states_microvolt_per_K": {"300 K": [427, 232, 48, 4], "600 K": [494, 300, 112, 14], "900 K": [172, 339, 161, 32]}, "seebeck_coefficient_by_axis_microvolt_per_K": {"a": {"300 K": [462, 266, 101, 36], "600 K": [555, 362, 182, 72], "900 K": [190, 416, 242, 105]}, "c": {"300 K": [387, 193, 164, null], "600 K": [608, 419, 277, null], "900 K": [572, 499, 312, null]}}, "conductivity_over_relaxation_time_1e18_per_ohm_m_s": {"300 K": [0.031, 0.3, 2.9, 23], "600 K": [0.029, 0.29, 2.8, 23], "900 K": [0.059, 0.27, 2.6, 21]}, "conductivity_over_relaxation_time_by_axis_1e18_per_ohm_m_s": {"a": {"300 K": [0.043, 0.43, 4.2, 31], "600 K": [0.041, 0.41, 3.9, 30], "900 K": [0.084, 0.38, 3.6, 28]}, "c": {"300 K": [0.0056, 0.049, 0.23, null], "600 K": [0.0045, 0.044, 0.47, null], "900 K": [0.0092, 0.057, 0.61, null]}}, "undoped_seebeck_coefficient_microvolt_per_K": {"600 K": -108, "900 K": -62}, "undoped_seebeck_coefficient_with_scattering_by_density_of_states_microvolt_per_K": {"600 K": -71, "900 K": -62}, "undoped_seebeck_coefficient_by_axis_microvolt_per_K": {"a": {"600 K": -130, "900 K": -83}, "c": {"600 K": 765, "900 K": 477}}, "undoped_conductivity_over_relaxation_time_1e18_per_ohm_m_s": {"600 K": 0.0027, "900 K": 0.055}, "undoped_conductivity_over_relaxation_time_by_axis_1e18_per_ohm_m_s": {"a": {"600 K": 0.0039, "900 K": 0.079}, "c": {"600 K": 0.00019, "900 K": 0.006}}, "undoped_carriers_of_each_sign_per_cm3": {"600 K": 4e+16, "900 K": 9.2e+17}, "fermi_level_below_the_valence_band_top_eV": {"300 K": [-0.08, -0.01, 0.09, 0.34], "600 K": [-0.21, -0.08, 0.06, 0.32], "900 K": [-0.33, -0.18, 0.01, 0.3]}, "conductivity_mass_in_electron_masses": {"300 K": [0.92, 0.93, 0.98, 1.2], "600 K": [0.98, 0.98, 1.0, 1.2], "900 K": [1.1, 1.1, 1.1, 1.3]}, "seebeck_mass_in_electron_masses": {"300 K": [0.75, 0.75, 0.8, 1.2], "600 K": [0.85, 0.85, 0.93, 1.3], "900 K": [0.98, 0.98, 1.0, 1.3]}, "highest_power_factor_over_relaxation_time_1e10_W_per_m_K2_s": {"300 K": 3.9, "600 K": 13, "900 K": 24}, "doping_at_that_power_factor_per_cm3": {"300 K": 3e+20, "600 K": 4e+20, "900 K": 8e+20}, "seebeck_coefficient_at_that_power_factor_microvolt_per_K": {"300 K": 69, "600 K": 106, "900 K": 117}, "with_a_coefficient_of_at_least_100_microvolt_per_K": {"highest_power_factor_over_relaxation_time_1e10_W_per_m_K2_s": {"300 K": 3.1}, "doping_at_that_power_factor_per_cm3": {"300 K": 1e+20}, "seebeck_coefficient_at_that_power_factor_microvolt_per_K": {"300 K": 101}}, "gap_of_these_bands_eV": 0.76}, "ground_state": {"method": "r²SCAN+rVV10", "program": "dft", "energy_above_hull_meV_per_atom": 10, "magnetic_order": "none"}, "notes_on_the_results": {"notes": ["The undoped crystal's own electrons and holes change the coefficient by 10 μV/K or more up to 10¹⁹ per cm³ at 900 K, and the second set's often at heavier doping and lower temperature too. Those values hang on the gap, and on giving electrons and holes the same relaxation time. r²SCAN usually makes a gap too narrow. HSE06 gives these bands a gap of 1.08 eV.", "The bands have a gap of 0.76 eV, against a gap of 0.78 eV without spin–orbit coupling.", "The sums count the calculated bands' states within 1.2 eV of the band edges, with BoltzTraP2's limit on the Fermi function's argument (fd._FD_XMAX) set to 60. For the second set, our script finds the mean squared velocity at each energy in bins of 0.005 meV, on up to eight randomly shifted k-meshes.", "BoltzTraP2 interpolated the bands from 531 k-points that symmetry leaves distinct, and misses further points near the edges by about 1 meV. The crystal's lattice planes lie up to 25.3 Å apart, so each k-point near a band edge was put on a line of 16 across the zone, at right angles to those planes. As a check, the sums were repeated with lines of half as many, and with a Fourier series that is smoother from one line to the next, each time with other random shifts. That changes the given tables of Seebeck coefficients and conductivities by 5% or less, with a coefficient's size taken as at least 86 μV/K and at most 500. Any that it changes by over 5%, or doesn't give, is null, as is an axis's coefficient wherever its conductivity is. So is any mass or power factor that rests on one, or itself changes by over 10%, or whose best doping isn't settled.", "The undoped values hang on the gap, and the coefficient above all on the assumption that electrons and holes have the same relaxation time. At 600 K they hold only for a perfect crystal, since a real one's defects can outnumber so few carriers. At 300 K so few carriers cross the gap that they aren't given.", "The values without an axis are for grains of all orientations side by side. It can conduct under 5% as well along c as it does at best, so the coefficient there is of little use, and a few carriers of the other sign can set it.", "The highest power factor is sought among the dopings of 10¹⁷ to 10²¹ per cm³ that give the coefficient the carriers' own sign, and leave the Fermi level within 0.5 eV of the gap. At 300 K its coefficient is under 100 μV/K in size, so the carriers' own conduction of heat would leave a poor thermoelectric.", "The remaining notes are on the crystal's structure and ground state.", "At its size, the gap in r²SCAN+rVV10 is typically 20 to 40% too narrow, by our tests, and can be under half the real one."]}, "run_times": {"this_property": ["r²SCAN single point, 2 runs (12 atoms): 10 s (49 k-points) and 19 s (225 k-points) on 4 vCPUs (AMD EPYC).", "r²SCAN single point with band energies (12 atoms, 144 k-points, bands at 122 k-points): 15 s on 16 vCPUs (AMD EPYC).", "r²SCAN single point with band energies, 2 runs (12 atoms, 144 k-points): 19 s (bands at 21 k-points) and 24 s (bands at 38 k-points) on 4 vCPUs (AMD EPYC).", "r²SCAN+SOC single point with band energies, 3 runs (12 atoms, 144 k-points): from 16 s (bands at 5 k-points) to 28 s (bands at 52 k-points) on 16 vCPUs (AMD EPYC), summing to 65 s.", "r²SCAN+SOC single point with band energies, 2 runs (12 atoms, 144 k-points): 2.4 min (bands at 240 k-points) and 8.8 min (bands at 241 k-points) on 16 vCPUs (Intel Xeon).", "BoltzTraP2, band interpolation and Boltzmann transport, 3 runs (12 atoms, 20 bands): from 20 s (271 irreducible k-points) to 1.9 min (531 irreducible k-points) on 4 vCPUs (AMD EPYC), summing to 3.5 min.", "Together these used 3.7 vCPU-hours."]}}